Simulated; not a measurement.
{"property": "migration barrier of a dopant or an impurity", "host": "Ir", "host_structure": "fcc", "guest": "N", "defect": "interstitial N", "definition": "The highest point of the lowest path that was found on which the guest can travel without end in at least one direction, counted from the defect's lowest form (a form is a relaxed local minimum). As for diffusion in equilibrium, the path needn't pass through that form, though a guest that starts there has to get out of it first. The guest may take a host atom's site while that atom stays beside it (within 3.3 Å for the lowest form, unless the path has a lower one, and about 4.7 Å on the way). It leaves out the energy to form the defect, and any trapping at others.", "method": "Plane-wave PAW DFT in our DFT code, on the host's r²SCAN lattice, with the supercell fixed and all atoms free. Forms were relaxed from many starts and joined by climbing-image elastic bands, in r²SCAN at 420 eV, in 108 sites with 2×2×2 k-points. In all it took 13 relaxations and 11 bands in r²SCAN. r²SCAN's barrier is from single points on the deciding structures, at 520 eV with 4×4×4 k-points. It has no spin polarisation. There is no zero-point, thermal, spin–orbit or added dispersion term.", "known_errors": "r²SCAN missed 13 measured barriers of H, C, N and O in elemental metals by 0.18 eV on average (at worst 0.60 too high). No compound was checked. The search can miss a lower form or path. A second one, with other random starts and twice the effort, moved 3 of 97 barriers by over 0.1 eV. VASP, on the same structures, came within 0.02 eV of 18 r²SCAN barriers of closed-shell defects in hosts with a gap, on average, and 0.11 at worst.", "migration_barrier_eV": {"r2SCAN": 2.29}, "r2SCAN_barrier_is_for_travel": "in all three dimensions", "directions": {"about": "These are r²SCAN's as relaxed, and those by extent count from form A. Directions and planes are in the conventional cell, and stand for their equivalents, which together may span more dimensions than one path does. All but the lowest had a lighter search, and so are upper bounds.", "r2SCAN_barriers_by_extent_of_travel_eV": {"in all three dimensions": 2.16}}, "path": {"about": "Structures and energies here are r²SCAN's as relaxed, before the final single points, and energies count from form A. A letter stands for all of a form's copies by symmetry, and a hop may be taken either way. Up to five of the lowest forms are listed, with those on the path. Other atoms than those named may lie well off their sites.", "forms": {"A": {"r2SCAN_energy_eV": 0.0, "is": "N between the sites. Nearest to the guest are 4 Ir at 1.90 Å."}, "B": {"r2SCAN_energy_eV": 1.22, "is": "N between the sites. Nearest to the guest are 6 Ir at 2.03 to 2.04 Å."}}, "hops": [{"hop": 1, "between": ["A", "B"], "largest_moves": "N by 1.7 Å", "r2SCAN_energies_along_it_eV": [0.0, 0.34, 1.43, 2.16, 1.6, 1.22], "is_the_highest": true}], "a_sequence_of_hops_that_repeats": [1, 1], "at_the_highest_saddle": "Nearest to the guest are 3 Ir at 1.84 to 1.88 Å."}, "r2SCAN_as_relaxed_by_sites_in_the_supercell_eV": {"108": 2.16}, "structures": {"about": "The cells are the host's r²SCAN ones. The atoms are those within 4.5 Å of the guest, in Å from it, as r²SCAN relaxed them. The saddle needn't lie beside the lowest form.", "space_group": "Fm-3m (225)", "conventional_cell_ang": [[3.844, 0.0, 0.0], [0.0, 3.844, 0.0], [0.0, 0.0, 3.844]], "supercell_ang": [[0.0, 0.0, 11.533], [11.533, 0.0, 0.0], [0.0, 11.533, 0.0]], "lowest_form": ["N 0.00 0.00 0.00", "Ir 1.10 -1.10 1.10", "Ir -1.10 1.10 1.09", "Ir -1.10 -1.10 -1.10", "Ir 1.10 1.10 -1.10", "Ir -0.97 -0.96 2.89", "Ir 0.96 0.97 2.89", "Ir -0.97 -2.89 0.96", "Ir 2.90 0.97 0.96", "Ir 0.96 -2.89 -0.97", "Ir -2.90 -0.96 0.96", "Ir 2.90 -0.96 -0.97", "Ir 0.96 2.90 0.96", "Ir -2.90 0.97 -0.97", "Ir 0.96 -0.96 -2.90", "Ir -0.97 2.90 -0.97", "Ir -0.97 0.97 -2.90", "Ir 0.96 -2.92 2.91", "Ir 2.92 -0.96 2.92", "Ir 2.92 -2.92 0.96", "Ir -0.96 2.92 2.91", "Ir -2.92 0.96 2.91", "Ir -2.92 -2.92 -0.96", "Ir -0.96 -2.92 -2.92", "Ir 2.92 2.92 -0.96", "Ir -2.92 2.92 0.96", "Ir 2.92 0.96 -2.92", "Ir -2.92 -0.96 -2.92", "Ir 0.96 2.92 -2.92"], "highest_saddle": ["N 0.00 0.00 0.00", "Ir -1.71 -0.43 0.54", "Ir 0.54 -0.43 -1.71", "Ir 0.55 1.71 0.55", "Ir 0.46 -2.29 0.46", "Ir 0.47 -0.36 2.46", "Ir 2.46 -0.36 0.47", "Ir -1.48 1.59 -1.48", "Ir -1.48 -2.29 -1.48", "Ir -1.48 1.57 2.39", "Ir 2.40 1.57 -1.48", "Ir -1.49 -2.30 2.41", "Ir 2.41 -2.30 -1.49", "Ir -3.42 -0.36 -1.48", "Ir -1.48 -0.36 -3.42", "Ir 2.41 1.59 2.41", "Ir -3.41 1.58 0.47", "Ir 0.47 1.58 -3.41", "Ir -1.47 3.50 0.47", "Ir 0.47 3.50 -1.47", "Ir 2.39 -2.28 2.39", "Ir -3.44 -2.33 0.46", "Ir 0.46 -2.33 -3.44", "Ir -3.44 -0.36 2.44", "Ir 2.44 -0.36 -3.44", "Ir 0.46 3.52 2.41", "Ir 2.41 3.52 0.46", "Ir -1.46 -4.20 0.46", "Ir 0.46 -4.20 -1.46"]}, "warnings_in_any_run_including_those_set_aside": {"cutoff_below_recommended": "The cutoff of 420 eV is below the recommended 500 eV.", "neb_end_point": "The first end point is at least 1.214 eV higher than another geometry on the same side of the energy maximum, so the barrier from this end point is underestimated."}, "run_times": ["a stretch of the search, which is many r²SCAN relaxations and elastic bands, in our DFT code, 2 runs (109 atoms): 6,278 to 6,528 s each on 16 vCPUs (AMD EPYC).", "r²SCAN single point, at the higher cutoff and on the finer mesh, in our DFT code, 2 runs (109 atoms): 370 to 401 s each on 16 vCPUs (AMD EPYC)."]}